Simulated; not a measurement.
{"formula": "Sn2MoO6", "space_group": "P321", "property": "Mössbauer parameters", "of": {"nucleus": "119Sn"}, "method": {"name": "r²SCAN", "program": "dft", "known_error": "In our tests its isomer shifts missed 27 measured ones by 0.12 mm/s on average, and its splittings were typically a quarter off, and too large for tin(II)."}, "notes": ["The parameters are for atoms at rest. Velocities are for the γ ray of 23.87 keV. They are calculated without the U, on the structure and in the magnetic order that r²SCAN+U gave. The splitting has the sign of eQVzz, for the excited level's tabulated quadrupole moment Q of −132 mb (Stone, IAEA, INDC(NDS)-0833, 2021). A site's number counts its element's sites in the structure's order.", "The hyperfine field rests on the calculated magnetic order, leaves out its orbital and dipolar parts, and isn't given as a value. At Sb in Pd₂MnSb it was 15% too large (Phys. Rev. C 13, OSTI 7362589).", "The isomer shift is against CaSnO₃ or SnO₂, from the density at the nucleus by a straight line that is fitted to the measured shifts of 27 sites. How well it ranks similar crystals hasn't been tested.", "Spin–orbit coupling is left out, which can move the gradients at and beside Sn. In our tests it moved some heavy elements' by next to nothing, and Bi's in Bi₂Se₃ by over half.", "The gradients are those of the magnetic state, whose order, uneven filling of the orbitals or slight distortion can give a site a gradient or an asymmetry that the structure's symmetry forbids.", "The remaining notes are on the crystal's structure and ground state.", "The gap in r²SCAN+U may be too narrow, but a U on Mo or W can also open a gap in a crystal that is really a metal.", "r²SCAN+U can choose the wrong magnetic order, or give one to a crystal that really has none."], "caution": "The crystal's structure or ground state is in some doubt; see the notes after the results.", "values": {"sites": {"Sn1": {"isomer_shift_mm_per_s": 0.2, "quadrupole_splitting_mm_per_s": -0.15, "Vzz_1e21_V_per_m2": 1.84, "asymmetry": 0.27, "Vzz_axis": "at 60° to its shortest bond (to O)", "contact_hyperfine_field_T": null}, "Sn2": {"isomer_shift_mm_per_s": 0.19, "quadrupole_splitting_mm_per_s": 0.28, "Vzz_1e21_V_per_m2": -3.41, "asymmetry": 0.18, "Vzz_axis": "at 45° to its shortest bond (to O)", "contact_hyperfine_field_T": null}}, "mean_isomer_shift_mm_per_s": 0.19}, "structure": {"cell": {"a": 8.951, "c": 4.589}, "sites": [["Sn", "3e", 0.3575, 0, 0], ["Sn", "3f", 0.6921, 0, 0.5], ["Mo", "1a", 0, 0, 0], ["Mo", "2d", "1/3", "2/3", 0.496], ["O", "6g", 0.0998, 0.2216, 0.2317], ["O", "6g", 0.1127, 0.5729, 0.2588], ["O", "6g", 0.2173, 0.4452, 0.7332]], "relaxed_in": "r²SCAN+U (U = 2.7 eV on Mo)", "starting_structure": "a calculated one from the Alexandria database"}, "ground_state": {"method": "r²SCAN+U", "program": "dft", "energy_above_hull_meV_per_atom": 88, "magnetic_order": "antiferromagnetic"}, "notes_on_the_results": {"notes": ["At Sn1 the calculation gives a contact hyperfine field of size 24.3 T.", "At Sn2 the calculation gives a contact hyperfine field of zero.", "By Löwdin's projections, Sn1's valence shell holds 0.85 s and 1.42 p electrons, of which the p orbital along the axis of Vzz holds 0.47 electrons, and the two across it 0.48 each on average; Sn2's valence shell holds 0.84 s and 1.44 p electrons, of which the p orbital along the axis of Vzz holds 0.49 electrons, and the two across it 0.47 each on average. These counts move charge from anions to cations, so they compare only between sites with like neighbours, and to about 0.03 electron. In our tests an imbalance of under 0.2 electron followed the gradient poorly. In a few test crystals an s electron was worth about +3.6 mm/s of shift, and a p electron −0.4.", "The remaining notes are on the crystal's structure and ground state.", "Another structure of this formula, one from Alexandria in space group P4_2/mnm, lies 71 meV per atom below the crystal.", "The electrons with a U may settle in several states, and this is the lowest that a search found in this cell."]}, "run_times": {"this_property": ["r²SCAN single point, 3 runs (54 atoms, spin-polarised): from 49 s (18 k-points) to 2.6 min (72 k-points) on 16 vCPUs (AMD EPYC), summing to 5.5 min.", "r²SCAN single point with electric field gradients (54 atoms, 72 k-points, spin-polarised): 2.1 min on 16 vCPUs (AMD EPYC).", "Together these used 2.0 vCPU-hours."]}}